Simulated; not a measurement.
{"formula": "LiPaSeS2", "space_group": "P2_1/m", "property": "band gap", "method": {"name": "HSE06, without phonons or spin–orbit coupling, but for the values that name the coupling", "program": "dft", "known_error": "In our three tests on gaps that end in an empty f level, HSE06 without spin–orbit coupling lay 0 to 1.1 eV above the measured optical gap."}, "notes": ["The change that spin–orbit coupling makes to the gap is from HSE06 made self-consistent with it.", "Coordinates of k are in the reciprocal axes of the conventional cell.", "The remaining notes are on the crystal's structure and ground state.", "Few compounds of Pa have been made, so a missing competing phase is likelier than usual."], "structure": {"cell": {"a": 7.577, "b": 3.873, "c": 7.862, "beta": 96.28}, "sites": [["Li", "2e", 0.1508, 0.25, 0.2967], ["Pa", "2e", 0.3719, 0.25, 0.7561], ["Se", "2e", 0.6871, 0.25, 0.5292], ["S", "2e", 0.3971, 0.25, 0.1256], ["S", "2e", 0.8504, 0.25, 0.1673]], "relaxed_in": "r²SCAN", "starting_structure": "a calculated one from the Alexandria database"}, "values": {"band_gap_eV": 1.15, "gap_type": "indirect", "valence_top_at": "Γ", "conduction_bottom_at": "zone-boundary point k = (0, 0.5, 0)", "least_direct_gap_eV": 1.34, "least_direct_gap_at": "Γ", "band_gap_with_spin_orbit_eV": 1.01, "least_direct_gap_with_spin_orbit_eV": 1.16}, "ground_state": {"method": "r²SCAN", "program": "dft", "energy_above_hull_meV_per_atom": 31, "band_gap_eV": 0.49, "band_gap_with_spin_orbit_eV": 0.37, "magnetic_order": "none"}, "notes_on_the_results": {"notes": ["The coupling changes the ground state's gap by at most a third, and on average narrows its direct gaps by under a third of the least one, so the bands are taken not to be inverted by it."]}, "run_times": {"this_property": ["HSE06 single point with band energies, 3 runs (10 atoms): from 65 s (30 k-points, bands at 6 k-points) to 2.2 min (72 k-points, bands at 4 k-points) on 16 vCPUs (Intel Xeon), summing to 5.3 min.", "HSE06+SOC single point with band energies (10 atoms, 45 k-points, bands at 2 k-points): 6.7 min on 16 vCPUs (AMD EPYC).", "Together these used 3.2 vCPU-hours."]}}